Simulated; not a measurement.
{"formula": "HfTi3Bi", "space_group": "C2/m", "property": "electric field gradients and quadrupole couplings", "method": {"name": "r²SCAN", "program": "dft", "known_error": "In our tests on 74 crystals, none a known magnet or with a U, 83 quadrupole couplings lay typically 10% from the measured ones, but small ones can be far off, and in four salts with nearly degenerate d orbitals Fe's Mössbauer splittings were mostly 1.6 to 3 times too large."}, "notes": ["The gradients are for atoms at rest. Vzz is the tensor's principal value of largest size. A coupling is the size of eQVzz/h, for the isotope's tabulated quadrupole moment Q (Stone, IAEA, INDC(NDS)-0833, 2021, and for Bi arXiv:2503.19488). A site's number counts its element's sites in the structure's order. The gradients are calculated with harder PAW data than usual, which can change the gradients at elements other than Bi by about a tenth.", "Spin–orbit coupling is left out, which can move the gradients at and beside Hf and Bi. In our tests it moved some heavy elements' by next to nothing, and Bi's in Bi₂Se₃ by over half.", "The gradients are those of the magnetic state, whose order, uneven filling of the orbitals or slight distortion can give a site a gradient or an asymmetry that the structure's symmetry forbids. Where it makes a site's atoms differ, the largest is given. An NQR line leaves out the hyperfine field of that order, which would split it."], "caution": "Some of these results are doubtful; see the notes after them.", "values": {"sites": {"Hf": {"Vzz_1e21_V_per_m2": 14.7, "asymmetry": 0.13, "isotope": "177Hf", "quadrupole_coupling_size_MHz": 1195, "highest_NQR_line_MHz": 256}, "Ti1": {"Vzz_1e21_V_per_m2": -2.78, "asymmetry": 0.29, "isotope": "49Ti", "quadrupole_coupling_size_MHz": 16.6, "highest_NQR_line_MHz": 3.53}, "Ti2": {"Vzz_1e21_V_per_m2": -5.01, "asymmetry": 0.45, "isotope": "49Ti", "quadrupole_coupling_size_MHz": 29.9, "highest_NQR_line_MHz": 6.27}, "Ti3": {"Vzz_1e21_V_per_m2": 2.26, "asymmetry": 0.62, "isotope": "49Ti", "quadrupole_coupling_size_MHz": 13.5, "highest_NQR_line_MHz": 2.78}, "Bi": {"Vzz_1e21_V_per_m2": 8.81, "asymmetry": 0.81, "Vzz_axis": "at 82° to its shortest bond (to Ti)", "isotope": "209Bi", "quadrupole_coupling_size_MHz": 89.9, "highest_NQR_line_MHz": 14.2}}}, "structure": {"cell": {"a": 15.682, "b": 3.688, "c": 7.087, "beta": 99.5}, "sites": [["Hf", "4i", 0.102, 0, 0.044], ["Ti", "4i", 0.0896, 0, 0.5125], ["Ti", "4i", 0.3054, 0, 0.6372], ["Ti", "4i", 0.4898, 0, 0.7501], ["Bi", "4i", 0.3106, 0, 0.2169]], "relaxed_in": "r²SCAN", "starting_structure": "a calculated one from the Alexandria database"}, "ground_state": {"method": "r²SCAN", "program": "dft", "energy_above_hull_meV_per_atom": 6, "magnetic_order": "antiferromagnetic"}, "notes_on_the_results": {"notes": ["By Löwdin's projections, Bi's p orbital along the axis of Vzz holds 1.27 electrons, and the two across it 1.29 each on average. These counts move charge from anions to cations, so they compare only between sites with like neighbours, and to about 0.03 electron. In our tests an imbalance of under 0.2 electron followed the gradient poorly.", "At Hf, Ti1, Ti2 and Ti3, a coarser mesh of k-points may change the gradient by up to a quarter, or by 0.04 × 10²¹ V/m² where it is small.", "Where the asymmetry is near 1, Vzz's sign and axis say little.", "The remaining notes are on the crystal's structure and ground state.", "Only some starts reach its moments, and DFT often gives such a metal moments that the real one lacks, so this one's may not be real."]}, "run_times": {"this_property": ["r²SCAN single point with electric field gradients (20 atoms, 486 k-points, spin-polarised, 800 eV cutoff): 21 min on 32 vCPUs (AMD EPYC).", "r²SCAN single point with electric field gradients (20 atoms, 245 k-points, spin-polarised, 800 eV cutoff): 20 min on 16 vCPUs (AMD EPYC).", "r²SCAN single point (20 atoms, 245 k-points, spin-polarised): 3.6 min on 16 vCPUs (AMD EPYC).", "Together these used 17 vCPU-hours."]}}